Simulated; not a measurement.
{"formula": "Rh2AgB", "space_group": "R-3m", "property": "Bader charges", "method": {"name": "r²SCAN, with Bader's analysis of the density", "program": "our DFT code", "known_error": "In our tests on over 100 crystals, our DFT code's and VASP's mean charges of an element differed by 0.01 e in the median, and by about 0.3 e at most, in perchlorates, where our DFT code's match a calculation with all the electrons."}, "notes": ["A Bader charge is not an oxidation state: in a salt it's usually smaller, and in an alloy it also counts how the atoms share the space.", "Our own script averages the atoms' charges, and gives any maximum of the density on a bond between two like atoms of a non-metal or metalloid to those atoms.", "Electrons between the atoms, as in an electride, count as an atom's unless the density has a maximum there."], "values": {"mean_charges_e": {"Rh": -0.15, "Ag": 0.04, "B": 0.26}, "mean_basin_volumes_Å3": {"Rh": 14.9, "Ag": 16.3, "B": 5.9}}, "structure": {"cell": {"a": 2.851, "c": 22.196}, "sites": [["Rh", "6c", 0, 0, 0.2261], ["Ag", "3a", 0, 0, 0], ["B", "3b", 0, 0, 0.5]], "relaxed_in": "r²SCAN", "starting_structure": "a calculated one from the Alexandria database"}, "ground_state": {"method": "r²SCAN", "program": "our DFT code", "energy_above_hull_meV_per_atom": 87, "magnetic_order": "none"}, "run_times": {"this_property": ["Our DFT code, r²SCAN single point with Bader charges (4 atoms, 4,563 k-points): 32 s on 4 vCPUs (Intel Xeon)."]}}